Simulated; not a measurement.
{"formula": "LaHfIr", "space_group": "P4/nmm", "property": "orbital make-up of the electronic states", "method": {"name": "r²SCAN, with Löwdin's projections of the states", "program": "our DFT code", "known_error": "In our tests on 61 crystals, our DFT code and VASP agreed within 0.05 eV on a centre and 1 point on a share nine times in ten, but another choice of orbitals often changes a share by 10 to 60% of itself, and typically moves a centre by 0.1 eV, or by 0.3 for an early metal's d and 0.7 for a metal's p."}, "notes": ["Our DFT code projects the states on free atoms' orbitals, made orthogonal by Löwdin's method, and our own script averages over energy, so counts and shares are approximate.", "A shell's centre is the mean energy of the middle 80% of its filled states, over all its element's atoms, and its marks are the means around their 10% and 90% points. Its count includes its share of the bonds, so a formally empty shell has one too.", "Energies are from the Fermi level, and states are counted down to −12 eV, or −17 for La 5d and Hf 5d. A shell may have gaps between its marks, so its centre is a mean and needn't be a level. Weight in a distant band can pull a mark far out, and the centre too.", "Densities of states are of both spins, and are converged to about 5%, except beside narrow peaks and in dips. Those at the Fermi level are averaged over about 0.1 eV, so beside a steep edge they take in its tail.", "The rest of the states lies in shells that aren't named, such as most elements' outer s, or in no orbital, as between the atoms. Most metals' empty p shells aren't projected on, so their neighbours' counts and shares take in part of that weight.", "The d shell of La is wide enough to take in part of the neighbours' states, so its weight in the filled states and at the Fermi level can be too high.", "The f shell of La is empty in the free atom, so its count is mixed in from other states, and its weight in the filled states and at the Fermi level depends much on the projection.", "These states are calculated without spin–orbit coupling, which would split Hf 5d and Ir 5d."], "values": {"filled_shells": {"La 5d": {"electrons_per_atom": 2.3, "centre_eV": -1.79, "lower_mark_eV": -4.2, "upper_mark_eV": -0.2}, "La 4f": {"electrons_per_atom": 0.2, "centre_eV": -1.89, "lower_mark_eV": -3.7, "upper_mark_eV": -0.1}, "Hf 5d": {"electrons_per_atom": 2.9, "centre_eV": -2.48, "lower_mark_eV": -4.2, "upper_mark_eV": -0.3}, "Ir 5d": {"electrons_per_atom": 7.9, "centre_eV": -3.03, "lower_mark_eV": -3.8, "upper_mark_eV": -2.1}}, "states_at_the_fermi_level_per_eV_per_atom": 1.14, "mean_states_per_eV_per_atom_in_ranges_from_the_fermi_level": {"−1.5 to 0 eV": 0.73, "−0.3 to 0 eV": 1.1, "0 to 0.3 eV": 0.92, "0 to 1.5 eV": 0.77}, "shares_at_the_fermi_level_percent": {"La 5d": 42, "Hf 5d": 27, "Ir 5d": 10, "La 4f": 3, "the rest": 17}, "states_at_the_fermi_level_per_eV_per_atom_of_its_element": {"La 5d": 1.42, "La 4f": 0.12, "Hf 5d": 0.93, "Ir 5d": 0.35}}, "structure": {"origin_choice": 2, "cell": {"a": 4.656, "c": 6.771}, "sites": [["La", "2c", 0.25, 0.25, 0.3751], ["Hf", "2a", 0.75, 0.25, 0], ["Ir", "2c", 0.25, 0.25, 0.7997]], "relaxed_in": "r²SCAN", "starting_structure": "a calculated one from the Alexandria database"}, "ground_state": {"method": "r²SCAN", "program": "our DFT code", "energy_above_hull_meV_per_atom": 0, "magnetic_order": "none"}, "notes_on_the_results": {"notes": ["Within 1.5 eV of the Fermi level the density of states, per eV and atom and averaged over about 0.1 eV, is highest (1.52) at the upper end of that range. Within 1.5 eV of the Fermi level it is lowest (0.34) at −1.10 eV."]}, "run_times": {"this_property": ["Our DFT code, r²SCAN single point with density of states (6 atoms, 384 k-points, 1,960-point k-mesh for the density of states): 54 s on 4 vCPUs (AMD EPYC)."]}}